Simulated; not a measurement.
{"formula": "Sc5NbCo6", "space_group": "Immm", "property": "relaxed structure and formation energy", "method": {"name": "r²SCAN", "program": "dft", "known_error": "On magnetic metals in our tests, it missed measured formation enthalpies by 0.08 eV per atom and volumes by 2% on average. Its competing phases and elements may have used any of our builds. Put on one zero, their energies agreed within 0.13 meV per atom in nine of ten, but about one magnetic run in fifty ended in another state."}, "notes": ["A learned potential took the relaxation's first steps, and DFT finished it. No distortion of lower symmetry was looked for, except any that an order of spins or orbitals brings, so the crystal may be unstable against one.", "The hull is built from a list of measured and predicted phases of these elements, in the same method. Most of those were relaxed by a learned potential and then loosely by DFT, which in a few left the potential's cell as it was.", "In our tests the cohesive energies of 22 transition metals missed by 0.4 eV per atom on average, and a compound carries its elements' errors in proportion.", "The states at the Fermi level are averaged over about 0.1 eV.", "A label such as Sc1 counts that element's sites, in the structure's order.", "The formation energy is relative to hcp Sc (ferromagnetic in r²SCAN, unlike the real metal; the moments lower that metal by about 40 meV per Sc atom), bcc Nb and ferromagnetic fcc Co (lower in r²SCAN than its usual form).", "Our list of phases has no other structure of this formula, so none was compared.", "r²SCAN puts the magnetic metals Cr, Fe and Co too low in energy beside many of their compounds, so one that has been made can seem unstable, most of all where that element is among its competing phases. In our tests, the formation energies of CoSb, Co₂P, Zr₂Co, HfCo₂, FeGe, FeSi and Cr₃Si lay about 0.1 to 0.2 eV per atom above measured ones, but those of Pt's alloys with Cr or Fe (CrPt₃, FePt, FePt₃ and Fe₃Pt) lay about as far below.", "r²SCAN can give a metal moments that are too large, or that the real one lacks, and can choose the wrong order."], "structure": {"cell": {"a": 4.421, "b": 6.257, "c": 13.279}, "sites": [["Sc", "2a", 0, 0, 0], ["Sc", "4i", 0, 0, 0.3307], ["Sc", "4j", 0.5, 0, 0.1658], ["Nb", "2d", 0.5, 0, 0.5], ["Co", "4h", 0, 0.2329, 0.5], ["Co", "8l", 0, 0.2586, 0.1607]], "relaxed_in": "r²SCAN", "before_relaxation": {"source": "a calculated one from the Alexandria database", "space_group": "Immm", "cell": {"a": 4.416, "b": 6.231, "c": 13.252}, "sites": [["Sc", "2a", 0, 0, 0], ["Sc", "4i", 0, 0, 0.3306], ["Sc", "4j", 0.5, 0, 0.1659], ["Nb", "2d", 0.5, 0, 0.5], ["Co", "4h", 0, 0.2327, 0.5], ["Co", "8l", 0, 0.2586, 0.16]]}}, "values": {"formation_energy_eV_per_atom": -0.292, "energy_above_hull_meV_per_atom": 0, "cohesive_energy_eV_per_atom": 4.87, "band_gap_eV": 0.0, "states_at_fermi_level_per_eV_per_atom": 0.33, "unenhanced_sommerfeld_coefficient_mJ_per_K2_per_mol_of_atoms": 0.77, "density_g_per_cm3": 6.07, "volume_Å3_per_atom": 15.31, "magnetic_order": "ferromagnetic", "kind_of_order_is_decided_in_this_method": true, "net_moment_μB_per_formula_unit": 2.73, "dimensions_of_bonding": 3, "is_polar": false, "nearest_neighbours_Å": {"Nb–Co": 2.61, "Sc–Co": 2.68}, "neighbours": {"Sc1": "8 Co (4 at 2.68 and 4 at 2.77 Å), 4 Sc at 3.12 Å and 2 Nb at 3.13 Å", "Sc2": "8 Co (6 at 2.68 and 2 at 2.78 Å), 4 Sc (2 at 3.11 and 2 at 3.13 Å) and 2 Nb at 3.15 Å", "Sc3": "8 Co (4 at 2.74 and 4 at 2.76 Å) and 6 Sc (2 at 3.11, 2 at 3.12 and 2 at 3.13 Å)", "Nb": "8 Co (4 at 2.61 and 4 at 2.65 Å) and 6 Sc (2 at 3.13 and 4 at 3.15 Å)", "Co1": "2 Nb at 2.65 Å, 6 Sc (2 at 2.68, 2 at 2.76 and 2 at 2.77 Å) and 5 Co (1 at 2.91 and 4 at 3.07 Å)", "Co2": "1 Nb at 2.61 Å, 7 Sc at 2.68 to 2.78 Å and 3 Co (1 at 3.02 and 2 at 3.07 Å)"}, "lowest_mixture_of_other_formulas": [{"formula": "ScCo", "space_group": "Pm-3m", "share_of_atoms": 0.75, "formation_energy_eV_per_atom": -0.295, "structure_is_from": "the Materials Project"}, {"formula": "Nb2Co", "space_group": "I4/mcm", "share_of_atoms": 0.125, "formation_energy_eV_per_atom": -0.094, "structure_is_by_analogy": true}, {"formula": "ScCo2", "space_group": "Fd-3m", "share_of_atoms": 0.125, "formation_energy_eV_per_atom": -0.275, "structure_is_from": "the Materials Project"}], "energy_above_that_mixture_meV_per_atom": -24}, "notes_on_the_results": {"notes": ["The relaxed crystal is itself among the listed phases, one from Alexandria."]}, "run_times": {"relaxation_and_ground_state": ["The learned potential PET-OMat, first guess at the structure, which DFT may not use (12 atoms): 7 s on 4 vCPUs (AMD EPYC).", "r²SCAN single point, 2 runs (12 atoms, spin-polarised): 39 s (48 k-points) and 55 s (200 k-points, light settings) on 4 vCPUs (AMD EPYC).", "r²SCAN single point (12 atoms, 200 k-points, spin-polarised, light settings): 2.0 min on 16 vCPUs (AMD EPYC).", "r²SCAN relaxation, 3 runs (spin-polarised): from 17 s (12 atoms, 192 k-points, 6 steps) to 77 s (24 atoms, 120 k-points, 5 steps) on 16 vCPUs (AMD EPYC), summing to 2.3 min.", "r²SCAN single point, 5 runs (12 atoms, light settings): from 12 s (200 k-points) to 26 s (200 k-points, spin-polarised) on 4 vCPUs (AMD EPYC), summing to 1.8 min.", "r²SCAN single point, 19 runs (spin-polarised): from 9 s (12 atoms, 240 k-points, light settings) to 84 s (24 atoms, 240 k-points) on 16 vCPUs (AMD EPYC), summing to 8.9 min.", "r²SCAN single point, with its SCF unconverged (12 atoms, 200 k-points, spin-polarised, light settings): 7.6 min on 4 vCPUs (AMD EPYC).", "r²SCAN single point with band energies (12 atoms, 480 k-points, bands at 220 k-points, spin-polarised): 40 s on 16 vCPUs (AMD EPYC).", "Together these used 4.5 vCPU-hours."]}}